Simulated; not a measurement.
{"formula": "CsVO2(SO4)", "space_group": "Pbcm", "property": "effective masses", "method": {"name": "r²SCAN without spin–orbit coupling or phonons, as the bare bands' conductivity masses, averaged over each edge's carriers at 300 K", "program": "The DFT code and BoltzTraP2 26.3.1"}, "notes": ["A carrier's mass is the harmonic mean over directions.", "The distance to the next band is the least at one k-point, among the states within 0.1 eV of the edge.", "A density-of-states mass gives the effective density of states at 300 K, and can lie under the conductivity mass where a band isn't parabolic.", "Values are capped at 50 mₑ. A heavier mass is only rough, and the interpolation's noise can make it far too light.", "Coordinates of k are in the reciprocal axes of the conventional cell.", "The remaining notes are on the crystal's structure and ground state.", "A measured crystal that otherwise matches it is reported with a distortion to a lower symmetry, which the calculated one lacks.", "In our tests on thirteen oxides of pentavalent V, the gap in r²SCAN was from 13% narrower than the measured one to 30% wider, and more often wider."], "caution": "Some of these results are doubtful; see the notes after them.", "values": {"electron_mass_mₑ": 4.5, "electron_masses_by_direction_mₑ": {"along c": 1.5, "along b": "over 50", "along a": "over 50"}, "electron_density_of_states_mass_mₑ": 13, "effective_density_of_conduction_states_at_300_K_per_cm3": 1.2e+21, "conduction_bottom_at": "zone-boundary point k = (0.5, 0, 0)", "distance_to_the_next_conduction_band_eV": 0.0, "hole_mass_mₑ": 12, "hole_masses_by_direction_mₑ": {"along a": 5.7, "along c": 25, "along b": 30}, "hole_density_of_states_mass_mₑ": 9.6, "effective_density_of_valence_states_at_300_K_per_cm3": 7.4e+20, "valence_top_at": "zone-boundary point k = (0.5, 0, 0)", "distance_to_the_next_valence_band_eV": 0.0}, "structure": {"cell": {"a": 5.128, "b": 17.496, "c": 6.567}, "sites": [["Cs", "4d", 0.0369, 0.0892, 0.25], ["V", "4c", 0.5524, 0.25, 0], ["S", "4d", 0.4343, 0.9044, 0.25], ["O", "4c", 0.8606, 0.25, 0], ["O", "4d", 0.1533, 0.9128, 0.25], ["O", "4d", 0.421, 0.475, 0.25], ["O", "4d", 0.4325, 0.2279, 0.25], ["O", "8e", 0.4827, 0.1424, 0.5646]], "relaxed_in": "r²SCAN", "starting_structure": "a measured one from the Crystallography Open Database"}, "ground_state": {"method": "r²SCAN", "program": "dft", "energy_above_hull_meV_per_atom": 0, "magnetic_order": "none"}, "notes_on_the_results": {"notes": ["Electrons, whose edge lies at the zone-boundary point k = (0.5, 0, 0): 1.51 mₑ along c, 3100 along b and over 5500 along a, with a harmonic mean of 4.52. Their density-of-states mass, with all bands and valleys, is 12.9 mₑ. Two bands meet at the edge, to within 5 meV.", "The remaining notes are on the crystal's structure and ground state.", "The crystal's relaxation began in space group Pbca with 72 atoms in the primitive cell, and ended within 0.03 Å of the higher symmetry of space group Pbcm."], "on_the_method": {"known_error": "We have no test on bands as narrow as its electrons' and holes', whose masses depend strongly on the functional, and whose real carriers often hop as small polarons."}}, "run_times": {"this_property": ["r²SCAN single point with band energies, 5 runs (36 atoms, 18 k-points): from 11 s (bands at 27 k-points) to 62 s (bands at 320 k-points) on 16 vCPUs, summing to 3.8 min.", "BoltzTraP2, band interpolation and Boltzmann transport (36 atoms, 12 bands, 407 irreducible k-points): 4 s on 4 vCPUs (AMD EPYC).", "Together these used 61 vCPU-minutes."]}}